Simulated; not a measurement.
{"formula": "CaLa3P4", "space_group": "Pm-3m", "property": "electric field gradients and quadrupole couplings", "method": {"name": "r²SCAN+rVV10", "program": "dft", "known_error": "In our tests on 74 crystals, 83 quadrupole couplings of various elements lay typically 10% from the measured ones, and within 25% four times in five, though small ones can be far off."}, "notes": ["The gradients are for atoms at rest. Vzz is the tensor's principal value of largest size. A coupling is the size of eQVzz/h, for the isotope's tabulated quadrupole moment Q (Stone, IAEA, INDC(NDS)-0833, 2021). A site's number counts its element's sites in the structure's order."], "structure": {"cell": {"a": 6.004}, "sites": [["Ca", "1a", 0, 0, 0], ["La", "3c", 0, 0.5, 0.5], ["P", "1b", 0.5, 0.5, 0.5], ["P", "3d", 0.5, 0, 0]], "relaxed_in": "r²SCAN+rVV10", "starting_structure": "a calculated one from the Alexandria database"}, "values": {"sites": {"Ca": {"Vzz_1e21_V_per_m2": 0.0}, "La": {"Vzz_1e21_V_per_m2": -1.86, "asymmetry": 0.0, "Vzz_axis": "along ⟨100⟩ (towards a neighbouring P)", "isotope": "139La", "quadrupole_coupling_size_MHz": 9.26, "highest_NQR_line_MHz": 1.99}, "P1": {"Vzz_1e21_V_per_m2": 0.0}, "P2": {"Vzz_1e21_V_per_m2": null}}}, "ground_state": {"method": "r²SCAN+rVV10", "program": "dft", "energy_above_hull_meV_per_atom": 109, "magnetic_order": "none"}, "notes_on_the_results": {"notes": ["In 10²¹ V/m², Vzz comes out as +0.06 (asymmetry 0.00) at P2. That isn't given as a value, since it changes much with the k-points.", "Among the atoms of La, Vzz lies along 3 different directions."]}, "run_times": {"this_property": ["r²SCAN+rVV10 single point with electric field gradients (8 atoms, 2,048 k-points): 7 s on 16 vCPUs (AMD EPYC).", "r²SCAN+rVV10 single point with electric field gradients (8 atoms, 864 k-points): 13 s on 4 vCPUs (AMD EPYC).", "Together these used 2.7 vCPU-minutes."]}}